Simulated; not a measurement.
{"formula": "La3NiPt2ZnSn2", "space_group": "Amm2", "property": "relaxed structure and formation energy", "method": {"name": "r²SCAN", "program": "our DFT code", "known_error": "On alloys and other crystals with few anions or none in our tests, it missed measured formation enthalpies by 0.05 eV per atom and volumes by 1.5% on average. Its competing phases and elements may have used any of our builds. Put on one zero, their energies agreed within 0.13 meV per atom in nine of ten, but about one magnetic run in fifty ended in another state."}, "notes": ["A learned potential took the relaxation's first steps, and DFT finished it. No distortion of lower symmetry was looked for, except any that an order of spins or orbitals brings, so the crystal may be unstable against one.", "The values with spin–orbit coupling rest on a further run, with no atom moved. All the others leave it out. In our tests on six compounds, our DFT code and VASP differed by 0.01 eV per atom on average in the coupling's effect on the formation energy.", "The hull is built from a list of measured and predicted phases of these elements, in the same method. Most of those were relaxed by a learned potential and then loosely by DFT, which in a few left the potential's cell as it was.", "In our tests the cohesive energies of 22 transition metals missed by 0.4 eV per atom on average, and a compound carries its elements' errors in proportion.", "The states at the Fermi level are averaged over about 0.1 eV.", "A label such as La1 counts that element's sites, in the structure's order.", "Our list of phases has no other structure of this formula, so none was compared.", "r²SCAN puts grey tin, the reference for Sn, about 0.1 eV per atom too far below white tin, the metal (against the real difference in Mehl et al., arXiv:2010.07168). So a metal's formation energy can be about 0.1 eV too high for each Sn atom, as our fit to measured intermetallics also finds, with a wide scatter. That changes its energy above the hull only where elemental Sn is a competing phase."], "structure": {"cell": {"a": 4.123, "b": 13.106, "c": 7.544}, "sites": [["La", "2a", 0, 0, 0], ["La", "4d", 0, 0.2038, 0.3659], ["Ni", "2a", 0, 0, 0.5767], ["Pt", "4e", 0.5, 0.1646, 0.076], ["Zn", "2b", 0.5, 0, 0.3433], ["Sn", "4e", 0.5, 0.1157, 0.6878]], "relaxed_in": "r²SCAN", "before_relaxation": {"source": "a calculated one from the Open Quantum Materials Database", "space_group": "Amm2", "cell": {"a": 4.138, "b": 13.134, "c": 7.575}, "sites": [["La", "2a", 0, 0, 0], ["La", "4d", 0, 0.203, 0.3713], ["Ni", "2a", 0, 0, 0.5795], ["Pt", "4e", 0.5, 0.1651, 0.0804], ["Zn", "2b", 0.5, 0, 0.3404], ["Sn", "4e", 0.5, 0.1171, 0.6937]]}}, "values": {"formation_energy_eV_per_atom": -0.928, "energy_above_hull_meV_per_atom": 21, "cohesive_energy_eV_per_atom": 4.91, "band_gap_eV": 0.0, "states_at_fermi_level_per_eV_per_atom": 0.64, "unenhanced_sommerfeld_coefficient_mJ_per_K2_per_mol_of_atoms": 1.5, "density_g_per_cm3": 9.52, "volume_Å3_per_atom": 22.65, "magnetic_order": "none", "formation_energy_with_spin_orbit_eV_per_atom": -0.914, "band_gap_with_spin_orbit_eV": 0.0, "states_at_fermi_level_with_spin_orbit_per_eV_per_atom": 0.62, "dimensions_of_bonding": 3, "is_polar": true, "nearest_neighbours_Å": {"Ni–Sn": 2.69, "Ni–Zn": 2.71, "Pt–Zn": 2.95, "La–Pt": 3.04}, "neighbours": {"La1": "4 Pt at 3.04 Å, 1 Ni at 3.19 Å, 2 Zn at 3.31 Å, 4 Sn at 3.48 Å and 6 La (2 at 3.84, 2 at 4.01 and 2 at 4.12 Å)", "La2": "4 Pt (2 at 3.05 and 2 at 3.12 Å), 1 Ni at 3.11 Å, 2 Zn at 3.38 Å, 4 Sn (2 at 3.39 and 2 at 3.41 Å) and 6 La at 3.84 to 4.12 Å", "Ni": "4 Sn at 2.69 Å, 2 Zn at 2.71 Å and 3 La (2 at 3.11 and 1 at 3.19 Å)", "Pt": "1 Zn at 2.95 Å, 2 Sn at 3.00 Å and 6 La (2 at 3.04, 2 at 3.05 and 2 at 3.12 Å)", "Zn": "2 Ni at 2.71 Å, 2 Pt at 2.95 Å, 2 Sn at 3.01 Å and 6 La (2 at 3.31 and 4 at 3.38 Å)", "Sn": "2 Ni at 2.69 Å (100° apart), 2 Pt at 3.00 Å, 1 Zn at 3.01 Å, 1 Sn at 3.03 Å and 6 La (2 at 3.39, 2 at 3.41 and 2 at 3.48 Å)"}, "lowest_mixture_of_other_formulas": [{"formula": "La3NiPt2Sn3", "space_group": "P-62m", "share_of_atoms": 0.571, "formation_energy_eV_per_atom": -1.017, "structure_is_from": "OQMD"}, {"formula": "LaPtZn", "space_group": "Pnma", "share_of_atoms": 0.143, "formation_energy_eV_per_atom": -0.972, "structure_is_by_analogy": true}, {"formula": "LaPt", "space_group": "Cmcm", "share_of_atoms": 0.095, "formation_energy_eV_per_atom": -1.273, "structure_is_from": "the Materials Project"}, {"formula": "LaNi3Zn2", "space_group": "P6/mmm", "share_of_atoms": 0.095, "formation_energy_eV_per_atom": -0.365, "structure_is_by_analogy": true}, {"formula": "LaZnSn", "space_group": "P6_3/mmc", "share_of_atoms": 0.095, "formation_energy_eV_per_atom": -0.77, "structure_is_from": "the Materials Project"}], "energy_above_that_mixture_meV_per_atom": 21}, "notes_on_the_results": {"notes": ["The formation energy is relative to double hcp La, ferromagnetic fcc Ni, fcc Pt, hcp Zn and grey Sn.", "No lower state came from starting with parallel or opposed spins."]}, "run_times": {"relaxation_and_ground_state": ["The learned potential PET-OMat, first guess at the structure, which DFT may not use (9 atoms): 9 s on 4 vCPUs (AMD EPYC).", "Our DFT code, r²SCAN single point, 10 runs (9 atoms): from 15 s (150 k-points, light settings) to 41 s (168 k-points, spin-polarised, light settings) on 4 vCPUs, summing to 4.4 min.", "Our DFT code, r²SCAN single point, 5 runs (18 atoms, spin-polarised, light settings): from 22 s (75 k-points) to 46 s (144 k-points) on 16 vCPUs (AMD EPYC), summing to 2.7 min.", "Our DFT code, r²SCAN relaxation (9 atoms, 180 k-points, 5 steps): 14 s on 16 vCPUs (AMD EPYC).", "Our DFT code, r²SCAN single point with band energies (9 atoms, 224 k-points, bands at 197 k-points): 23 s on 16 vCPUs (AMD EPYC).", "Our DFT code, r²SCAN single point with density of states (9 atoms, 96 k-points, 768-point k-mesh for the density of states): 16 s on 16 vCPUs (AMD EPYC).", "Our DFT code, r²SCAN+SOC single point with density of states (9 atoms, 96 k-points, 768-point k-mesh for the density of states): 44 s on 16 vCPUs (AMD EPYC).", "Together these used 87 vCPU-minutes."]}}